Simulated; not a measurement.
{"formula": "Ge2O3", "space_group": "R-3", "property": "infrared spectrum", "method": {"name": "r²SCAN+rVV10, from the harmonic vibrations at Γ and the Born charges, with the response to a field in r²SCAN", "program": "dft", "known_error": "In our tests of r²SCAN on 200 measured infrared and Raman lines of 41 crystals, half of the frequencies were within 1.6% and nine in ten within 7%, soft ones worst, but no intensity was compared with a measurement."}, "notes": ["By symmetry, the optical modes are 5Ag + 5Eg, seen in Raman spectra alone; and 4Au + 4Eu, seen in infrared spectra alone.", "Only a few kinds of bond are examined in naming a mode's motion, so it may also stretch others.", "The lines are at their harmonic, transverse frequencies. Stability away from Γ wasn't calculated. Intensities are areas, averaged over directions and for a mole of the formula as it's written. A relative one has the largest as 100, and is null where symmetry forbids the line. Brackets give the direction of the field that is absorbed. Only the main shares of the kinetic energy are given.", "The remaining notes are on the crystal's structure and ground state.", "The gap in r²SCAN+rVV10 is typically 20 to 30% too narrow, by our tests."], "structure": {"cell": {"a": 4.837, "c": 19.571}, "sites": [["Ge", "6c", 0, 0, 0.1042], ["Ge", "6c", 0, 0, 0.3331], ["O", "18f", 0.0007, 0.3507, 0.053]], "relaxed_in": "r²SCAN+rVV10", "starting_structure": "a calculated one from the Open Quantum Materials Database"}, "values": {"infrared_active_lines": 8, "strongest_line_cm-1": 470, "its_intensity_km_per_mol": 1904, "total_intensity_km_per_mol": 4114, "highest_polar_longitudinal_frequency_cm-1": 736, "lines": [{"frequency_cm-1": 150, "symmetry": "Eg", "relative_intensity": null, "raman_active": true, "kinetic_energy": "Ge 98%"}, {"frequency_cm-1": 178, "symmetry": "Ag", "relative_intensity": null, "raman_active": true, "kinetic_energy": "Ge 96%"}, {"frequency_cm-1": 211, "symmetry": "Eu (⊥ c)", "relative_intensity": 9, "raman_active": false, "kinetic_energy": "Ge 88%"}, {"frequency_cm-1": 236, "symmetry": "Ag", "relative_intensity": null, "raman_active": true, "kinetic_energy": "Ge 97%"}, {"frequency_cm-1": 247, "symmetry": "Au (∥ c)", "relative_intensity": 5, "raman_active": false, "kinetic_energy": "Ge 68%, O 32%"}, {"frequency_cm-1": 266, "symmetry": "Eg", "relative_intensity": null, "raman_active": true, "kinetic_energy": "O 88%"}, {"frequency_cm-1": 347, "symmetry": "Eu (⊥ c)", "relative_intensity": 34, "raman_active": false, "kinetic_energy": "O 79%, Ge 21%"}, {"frequency_cm-1": 381, "symmetry": "Eg", "relative_intensity": null, "raman_active": true, "kinetic_energy": "Ge 87%"}, {"frequency_cm-1": 399, "symmetry": "Au (∥ c)", "relative_intensity": 0, "raman_active": false, "kinetic_energy": "O 70%, Ge 30%"}, {"frequency_cm-1": 434, "symmetry": "Ag", "relative_intensity": null, "raman_active": true, "kinetic_energy": "O 100%"}, {"frequency_cm-1": 470, "symmetry": "Eu (⊥ c)", "relative_intensity": 100, "raman_active": false, "kinetic_energy": "O 90%", "motion": "stretches Ge–O"}, {"frequency_cm-1": 489, "symmetry": "Eg", "relative_intensity": null, "raman_active": true, "kinetic_energy": "O 99%", "motion": "stretches Ge–O"}, {"frequency_cm-1": 564, "symmetry": "Eu (⊥ c)", "relative_intensity": 18, "raman_active": false, "kinetic_energy": "O 94%", "motion": "stretches Ge–O"}, {"frequency_cm-1": 587, "symmetry": "Au (∥ c)", "relative_intensity": 49, "raman_active": false, "kinetic_energy": "O 73%, Ge 27%", "motion": "stretches Ge–O"}, {"frequency_cm-1": 593, "symmetry": "Ag", "relative_intensity": null, "raman_active": true, "kinetic_energy": "O 96%", "motion": "stretches Ge–O"}, {"frequency_cm-1": 658, "symmetry": "Au (∥ c)", "relative_intensity": 0, "raman_active": false, "kinetic_energy": "O 100%", "motion": "stretches Ge–O"}, {"frequency_cm-1": 664, "symmetry": "Eg", "relative_intensity": null, "raman_active": true, "kinetic_energy": "O 98%", "motion": "stretches Ge–O"}, {"frequency_cm-1": 719, "symmetry": "Ag", "relative_intensity": null, "raman_active": true, "kinetic_energy": "O 97%", "motion": "stretches Ge–O"}]}, "ground_state": {"method": "r²SCAN+rVV10", "program": "dft", "energy_above_hull_meV_per_atom": 105, "magnetic_order": "none"}, "notes_on_the_results": {"notes": ["The Born charges, as means over directions and each element's atoms, are 3.29 for Ge and −2.19 for O. A line's dipole needn't follow from the mean Born charges, since their principal values run from 2.61 to 4.38 for Ge and from −3.54 to −1.15 for O."]}, "run_times": {"this_property": ["r²SCAN+rVV10 finite-difference Γ-point phonons with their ground state (10 atoms, 81 k-points): 23 s on 16 vCPUs (AMD EPYC).", "r²SCAN DFPT permittivity and Born charges with their ground state (10 atoms, 81 k-points, further k-points of its own for the field's response): 8 s on 16 vCPUs (AMD EPYC).", "Together these used 8.3 vCPU-minutes."]}}